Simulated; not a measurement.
{"formula": "LaO", "space_group": "P6_3/m", "property": "optical response and colour of a metal", "method": {"name": "r²SCAN+rVV10", "program": "dft", "known_error": "In our tests on 21 metals, its reflectance near 633 nm missed the measured one by 4 percentage points in the median, but by 19 to 28 in copper, TiN and AuAl₂, and in an earlier test by 38 in VN."}, "notes": ["The spectrum is that of independent particles, without local fields or spin–orbit coupling. The free electrons' damping isn't calculated, but taken as 0.1 eV. The transitions between bands are smeared by 0.1 eV, and their lifetimes, which would smooth peaks and dips, are left out.", "A reflectance is a flat surface's at normal incidence, and the colour is that of its mirror reflection in daylight. They and ε are means over polarisations. The film is free-standing and has that mean ε, and the sunlight is AM1.5G. The sphere is far smaller than the wavelength, and a value for a range is a mean over photon energy.", "r²SCAN+rVV10 misplaces the f levels of La, so the transitions from or to them are unreliable.", "The lowest plasmon is taken as the first energy at which ε₁ rises through zero with an ε₂ under 2, or under 5 if that zero is sharp. The strongest peak of energy loss can lie far higher. Over 8 eV ε₁ often grazes zero, so the plasmon can be many eV wide, and another zero could have counted. Its energy hasn't been tested against measurement."], "structure": {"cell": {"a": 9.137, "c": 4.142}, "sites": [["La", "6h", 0.1078, 0.4127, 0.25], ["O", "6h", 0.0337, 0.6361, 0.25]], "relaxed_in": "r²SCAN+rVV10", "starting_structure": "a calculated one from the Alexandria database"}, "values": {"unscreened_plasma_energy_of_free_electrons_eV": 1.53, "least_unscreened_plasma_energy_over_polarisations_eV": 1.12, "polarisation_of_plasmon_and_onset": "along c", "lowest_plasmon_eV": 12.75, "interband_onset_eV": null, "reflectance_percent": {"450 nm": 25, "550 nm": 44, "633 nm": 49, "650 nm": 49}, "permittivity_at_633_nm": {"ε1": -3.1, "ε2": 7.0}, "interband_ε2": {"0.5 eV": 15, "0.75 eV": 7.2, "1 eV": 9.7, "1.25 eV": 14, "1.5 eV": 14, "2 eV": 6.4, "3 eV": 2.0, "5 eV": 1.1}, "plasmonic_quality_−ε1/ε2_at_633_nm": 0.45, "colour_CIELAB": {"L*": 71, "a*": -3, "b*": 24, "C*": 24}, "sunlight_absorbed_by_an_opaque_piece_percent": 60, "daylight_through_a_10_nm_film_percent": 62, "width_of_hyperbolic_range_eV": 0.0, "absorption_of_a_small_sphere_in_water_um2_per_um3": {"400 to 700 nm": 37, "700 to 1350 nm": 8.9}, "mean_interband_ε2_from_800_to_2500_nm": 11}, "ground_state": {"method": "r²SCAN+rVV10", "program": "dft", "energy_above_hull_meV_per_atom": 124, "magnetic_order": "none"}, "notes_on_the_results": {"notes": ["The free electrons' plasma energy is 1.53 eV (1.1 across c and 2.1 along c). The plasmon is given for light polarised along c, where the crystal conducts best. That polarisation's ε₁ first rises through zero at 1.17 eV, but with an ε₂ of 2.4 that is too damped to count as a plasmon. With such a loss a zero counts only if its width is under a fifth of its energy, and this one's width is 0.26 eV, which depends on the assumed damping. The lowest zero that is sharp, or has little loss, is the plasmon at 12.75 eV. By axis, the lowest plasmons are: 2.92 eV (a zero at 0.24 eV is too damped) across c and none under 8 eV (a zero at 1.17 eV is too damped) along c.", "Up to 8 eV, the mean ε₂ of the transitions between bands has local peaks of 16 at 1.4 eV and 4.8 at 6.6 eV. For light polarised along c, the ε₂ of the transitions between bands is already over 1 at 0.3 eV, the lowest energy that is looked at, so no onset is given. But it falls under 1 higher up. Counting only energies below 5 eV, it stays there longest from 3.76 eV, and that stretch ends at 3.96 eV. A clear window, in which it stays under 1 just above the plasmon, is looked for only where the plasmon lies under 5 eV.", "At 633 nm, by axis, ε is −5.9 + 7.5i across c and 2.5 + 6.0i along c. Depending on the polarisation, it reflects 59% across c and 28% along c, a contrast of 32 points by the unrounded values.", "Between 0.5 and 5 eV, a small sphere of it in water absorbs with its most prominent peak at 2.37 eV, where its cross-section for each volume is 56 μm² per μm³ and ε is −2.5 + 3.5i for the polarisation that absorbs most. The sphere's plasmon needs ε₁ near −3.5 and a small ε₂.", "From 1.54 eV to 2.91 eV, ε₁ is negative for one polarisation and positive for another, and that is the widest of several such stretches. But to count as hyperbolic it has to be larger in size than ε₂ in both, and no such range is 0.05 eV wide. Within that stretch it comes nearest at 1.85 eV, where ε is −6.8 + 11i across c and 3.2 + 5.2i along c.", "The remaining notes are on the crystal's structure and ground state.", "The crystal lies 124 meV per atom above another structure of this formula, one from the Materials Project in space group Fm-3m."]}, "run_times": {"this_property": ["r²SCAN+rVV10 single point with independent-particle optics (12 atoms, 275 k-points, 207 bands, k·p interpolation between the k-points): 79 s on 16 vCPUs (Intel Xeon)."]}}